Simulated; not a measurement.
{"formula": "Li3Cr2VO6", "space_group": "C2/m", "property": "Bader charges", "method": {"name": "r²SCAN+U (U = 1 eV on Cr and 1 eV on V), with Bader's analysis of the density", "program": "our DFT code", "known_error": "In our tests on over 100 crystals, our DFT code's and VASP's mean charges of an element differed by 0.01 e in the median, and by about 0.3 e at most, in perchlorates, where our DFT code's match a calculation with all the electrons."}, "notes": ["A Bader charge is not an oxidation state: in a salt it's usually smaller, and in an alloy it also counts how the atoms share the space.", "Our own script averages the atoms' charges, and gives any maximum of the density on a bond between two like atoms of a non-metal or metalloid to those atoms.", "The remaining notes are on the crystal's structure and ground state.", "In our tests on oxides, the gap in r²SCAN with a U missed measured ones by 0.5 eV on average, and was about as often too wide as too narrow.", "r²SCAN+U can choose the wrong magnetic order, or give one to a crystal that really has none."], "values": {"mean_charges_e": {"Li": 0.9, "Cr": 1.81, "V": 1.9, "O": -1.37}, "mean_basin_volumes_Å3": {"Li": 2.9, "Cr": 7.5, "V": 7.6, "O": 12.4}}, "structure": {"cell": {"a": 12.779, "b": 2.917, "c": 5.846, "beta": 104.15}, "sites": [["Li", "2a", 0, 0, 0], ["Li", "4i", 0.3306, 0, 0.6653], ["Cr", "4i", 0.3328, 0, 0.1667], ["V", "2c", 0, 0, 0.5], ["O", "4i", 0.1646, 0, 0.5989], ["O", "4i", 0.1715, 0, 0.0687], ["O", "4i", 0.4952, 0, 0.2611]], "relaxed_in": "r²SCAN+U (U = 1 eV on Cr and 1 eV on V)", "starting_structure": "a calculated one from the Materials Project"}, "ground_state": {"method": "r²SCAN+U", "program": "our DFT code", "energy_above_hull_meV_per_atom": 2, "magnetic_order": "antiferromagnetic"}, "run_times": {"this_property": ["Our DFT code, r²SCAN+U single point with Bader charges (24 atoms, 225 k-points, spin-polarised): 30 s on 16 vCPUs (Intel Xeon)."]}}